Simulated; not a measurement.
{"formula": "HgSb4S8", "space_group": "C2/m", "property": "relaxed structure and ground state", "method": {"name": "rev-vdW-DF2", "program": "VASP 6.6.1", "in_general": "The crystal is relaxed with density functional theory in VASP, a plane-wave PAW code, using rev-vdW-DF2, a nonlocal van der Waals functional, with spin. DFT starts from a learned potential's guess (PET-MAD or PET-OMat) where that lies near the starting structure, and from the starting structure too where the guess goes far. A few collinear magnetic orders are tried wherever a moment survives, and the relaxation keeps the starting symmetry unless such an order lowers it. All this is at 0 K, for perfectly ordered crystals, without zero-point energy, spin–orbit coupling or a Hubbard U. VASP gives the energies, forces and stresses, and our own optimiser moves the atoms and the cell, with the stress corrected for the finite cutoff."}, "structure": {"cell": {"a": 15.248, "b": 3.928, "c": 11.512, "beta": 115.21}, "sites": [["Hg", "2a", 0, 0, 0], ["Sb", "4i", 0.3345, 0, 0.1526], ["Sb", "4i", 0.3707, 0, 0.5761], ["S", "4i", 0.0258, 0, 0.8111], ["S", "4i", 0.0753, 0, 0.555], ["S", "4i", 0.2257, 0, 0.3617], ["S", "4i", 0.3057, 0, 0.9209]], "relaxed_in": "rev-vdW-DF2", "starting_structure": "a measured one from the Crystallography Open Database", "before_relaxation": {"space_group": "C2/c", "cell": {"a": 21.426, "b": 3.995, "c": 30.154, "beta": 104.26}, "sites": [["Hg", "4a", 0, 0, 0], ["Hg", "4e", 0, 0.4966, 0.25], ["Sb", "8f", 0.0747, 0.062, 0.8695], ["Sb", "8f", 0.0751, 0.4411, 0.1194], ["Sb", "8f", 0.2133, 0.435, 0.0423], ["Sb", "8f", 0.2137, 0.1015, 0.7917], ["S", "8f", 0.0394, 0.0128, 0.6727], ["S", "8f", 0.0387, 0.4879, 0.4226], ["S", "8f", 0.0936, 0.0013, 0.5595], ["S", "8f", 0.0937, 0.4915, 0.3101], ["S", "8f", 0.1814, 0.4673, 0.2278], ["S", "8f", 0.1817, 0.0138, 0.978], ["S", "8f", 0.2224, 0.0226, 0.6487], ["S", "8f", 0.2219, 0.4866, 0.8986]]}}, "values": {"volume_Å3_per_atom": 23.99, "density_g_per_cm3": 5.03, "formation_energy_eV_per_atom": -0.281, "band_gap_eV": 0.93, "least_direct_gap_eV": 1.25, "magnetic_order": "none"}, "measured": ["The calculation began from the structure of COD 9017849 (Borisov et al., Crystallography Reports 55, 224, 2010)."], "notes_on_the_results": {"notes": ["Relaxed HgSb₄S₈: space group C2/m, 13 atoms in the primitive cell, 23.99 Å³ per atom, 5.03 g/cm³", "The crystal began in space group C2/c with 52 atoms in the primitive cell, and ended within 0.03 Å of this higher symmetry.", "Neighbours: Hg has 2 S at 2.37 Å (180° apart) [4 more S at 3.34 Å]. Sb1 and Sb2 have 5 S at 2.51 to 2.81 Å [more S from 3.36 Å]. S1 has 1 Hg at 2.37 Å and 2 Sb at 2.79 Å. S2 has 1 S at 2.10 Å and 2 Sb at 2.81 Å. S3 and S4 have 3 Sb at 2.51 to 2.76 Å. The shortest Sb–Sb distance is 3.87 Å and Hg–Hg 3.93 Å.", "The strongest bonds, judged by their lengths, form layers, and the shortest contact between those is S–S at 3.34 Å.", "DFT ends in this structure both from the starting structure and from a learned potential's guess.", "Formation energy: −0.281 eV per atom, from β-Hg (space group I4/mmm; rev-vdW-DF2 puts this form 18 meV per atom lower than α-Hg), rhombohedral Sb (space group R-3m) and orthorhombic S₈ (space group Fddd).", "Magnetism: no moments survive from a start with parallel spins.", "Band gap (rev-vdW-DF2): 0.93 eV, indirect, from a point near k = (0.99, 0.22, −0.42) to a point near k = (0.67, 0, −0.12). The least direct gap is 1.25 eV, at a point near k = (0.45, 0, −0.15). Here k is in the reciprocal axes of the conventional cell."]}, "run_times": {"this_calculation": ["The learned potential PET-MAD, first guess at the structure, which DFT may not use (52 atoms): 16 s on 4 vCPUs (Intel Xeon).", "VASP, rev-vdW-DF2 single point, 2 runs (52 atoms, 12 k-points, spin-polarised, light settings): 15 to 16 min each on 32 vCPUs (Intel Xeon).", "VASP, rev-vdW-DF2 single point (13 atoms, 24 k-points, spin-polarised, light settings): 48 s on 16 vCPUs (AMD EPYC).", "The learned potential PET-OMat, finite-difference Hessian to precondition DFT's relaxation, 5 runs: from 8 s (13 atoms) to 19 s (52 atoms) on 4 vCPUs, summing to 69 s.", "VASP, rev-vdW-DF2 relaxation, 3 runs (52 atoms): from 49 min (12 k-points, 8 steps) to 70 min (12 k-points, 7 steps) on 32 vCPUs, summing to 2.9 h.", "VASP, rev-vdW-DF2 relaxation, 2 runs (13 atoms, 3 steps): 3.8 min (24 k-points) and 4.9 min (81 k-points) on 16 vCPUs (AMD EPYC).", "VASP, rev-vdW-DF2 single point with band energies (13 atoms, 36 k-points, bands at 212 k-points): 6.7 min on 16 vCPUs (AMD EPYC).", "Together these used 115 vCPU-hours."]}}